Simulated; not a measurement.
{"material": "amorphous Sn₁₄Te₈₆", "family": "selector and phase-change alloys", "design": {"base": "Te", "second": "Sn", "second_percent": 14, "third": null, "third_percent": 0, "fourth": null, "fourth_percent": 0}, "nominal_atomic_percent": {"Sn": 14.0, "Te": 86.0}, "method": "One cell of this glass, which learned potentials quenched from the melt and DFT then relaxed. One cell's values scatter about the glass's. The melts were cooled under a load, which was chosen to bring six trial glasses near their measured densities. So fast a quench leaves more disorder than a real glass has, and the composition may really crystallise or unmix. VASP then calculated the cells in r²SCAN+rVV10 at one k-point, without spin. A cell counts as relaxed if no force is over 0.15 eV/Å. A learned potential proposes how the ions follow a strain or a field, and directions in which it slides are pinned. That can leave one cell's modulus a fifth too high. The moduli are Voigt's averages, an upper bound. Neighbours are counted within 0.4 Å of the sum of their covalent radii but not across four-membered rings, and their means are over the atoms. The mean bond length averages each kind of bond's median. The formation energy is from the elements' crystals and molecules, whose runs had their own cutoff and k-meshes, with no correction. The electrons' responses are plain r²SCAN's. The spectrum is of independent electrons on a finer mesh, with the empty bands raised by HSE06's shift. Tauc's line is fitted where α is 100,000 to 400,000 per cm. The index is at 1550 nm, from that spectrum alone. The index leaves out the defects' absorption, below the Tauc gap or under 0.25 eV in r²SCAN. A nearly gapless cell's index can be a fifth from the others'.", "check_against_measurements": {"summary": "Against measurements on chalcogenide films and glasses, this method's mean error, and its root-mean-square error in a change, were: density 3% low and 4% (32 cases, and 1 with no value); Young's modulus 14% low and 20% (32 cases); index 7% high and 11% (18 cases); dielectric constant κ 4% high and 24% (8 cases, and 2 with no value); Tauc gap 22% low and 29% (27 cases). Over amorphous materials of all sorts, they were 1% high and 2% for 50 bond lengths, and 1% high and 13% for 53 coordination numbers. Between like materials the Tauc gap did no better than predicting no change. There were too few cases to judge dielectric constant κ. No formation energy or thermal conductivity was compared.", "properties": {"density": {"bar": "met", "least_change_taken_as_resolved": "10%"}, "Young's modulus": {"bar": "missed, with an error in a change of 20%, against a bar of 13% and 44% for predicting no change", "least_change_taken_as_resolved": "22%"}, "refractive index": {"bar": "missed, with an error in a change of 11%, against a bar of 3.5% and 22% for predicting no change", "least_change_taken_as_resolved": "13%"}, "mean bond length": {"bar": "missed, with an error in a change of 2.7% among films, against a bar of 2% and 22% for predicting no change", "least_change_taken_as_resolved": "4%"}, "mean coordination number": {"bar": "missed, with an error in a change of 13% (15% among films), against a bar of 10% and 69% for predicting no change", "least_change_taken_as_resolved": "17%"}}, "failed": {"Tauc gap, between like materials": "an error in a change of 29%, against a bar of 9% and 24% for predicting no change"}}, "atoms_in_the_cell": {"Sn": 14, "Te": 86}, "density_g_per_cm3": 5.826, "youngs_modulus_gpa": 17.075, "mean_coordination": 2.56, "mean_bond_length_angstrom": 2.907, "formation_energy_ev_per_atom": 0.049, "refractive_index": 5.1, "bulk_modulus_gpa": 16.743, "shear_modulus_gpa": 6.419, "hse06_gap_between_levels_at_gamma_ev": 0.274, "failures": ["It gave no response to a field. Its gap in r²SCAN is under 0.25 eV, which is too narrow for a finite field."], "structure_from_the_learned_potential": {"cubic_cell_side_angstrom": 15.07, "positions_angstrom": {"Sn": [[14.035, 5.656, 8.798], [0.743, 1.929, 12.113], [3.068, 4.927, 10.954], [4.706, 3.095, 4.554], [9.444, 10.118, 10.623], [14.206, 0.414, 3.691], [8.363, 8.462, 1.839], [0.293, 9.207, 4.479], [4.844, 7.472, 4.632], [13.388, 14.219, 13.995], [1.537, 14.732, 8.926], [7.566, 14.276, 7.761], [11.803, 6.505, 0.287], [0.725, 5.165, 14.855]], "Te": [[6.211, 14.237, 10.512], [4.109, 2.342, 14.102], [10.795, 13.578, 11.324], [3.312, 1.838, 11.044], [8.435, 13.225, 4.543], [4.591, 14.851, 7.181], [1.462, 14.385, 5.204], [10.461, 11.293, 8.091], [13.348, 1.299, 6.415], [5.634, 7.408, 1.854], [10.118, 6.115, 4.79], [8.003, 11.522, 13.396], [0.697, 2.83, 3.2], [0.774, 2.01, 14.917], [14.41, 14.859, 11.044], [7.409, 11.487, 1.091], [11.3, 10.718, 14.838], [10.85, 14.629, 5.305], [11.581, 2.569, 2.202], [6.256, 11.194, 10.359], [0.455, 3.014, 7.298], [13.339, 4.689, 1.977], [10.658, 8.313, 13.116], [9.683, 5.065, 11.709], [6.291, 5.306, 10.71], [2.85, 4.877, 7.848], [7.104, 4.994, 4.71], [0.881, 14.255, 0.288], [4.858, 13.733, 0.334], [12.079, 8.787, 2.25], [12.556, 7.689, 4.869], [2.761, 8.152, 10.504], [6.373, 10.924, 4.144], [14.284, 5.271, 5.799], [0.215, 10.552, 7.219], [3.639, 12.471, 2.563], [14.513, 13.281, 7.168], [14.416, 7.71, 14.364], [9.572, 14.636, 0.785], [1.482, 7.378, 8.014], [2.634, 5.608, 4.365], [12.279, 2.236, 10.009], [10.238, 11.133, 3.584], [3.601, 5.682, 13.935], [10.712, 14.064, 8.471], [3.101, 9.844, 4.575], [3.079, 11.106, 7.389], [13.757, 7.881, 11.501], [5.269, 3.573, 1.454], [6.812, 8.238, 10.261], [9.169, 5.529, 1.511], [0.155, 4.602, 11.623], [6.189, 11.333, 7.562], [0.66, 10.017, 10.9], [2.627, 12.263, 10.03], [6.892, 5.231, 7.526], [12.404, 11.885, 5.271], [6.152, 7.996, 7.422], [5.997, 0.377, 4.164], [9.254, 2.056, 5.281], [1.633, 11.201, 1.1], [14.632, 11.596, 3.0], [1.273, 6.929, 2.275], [7.619, 14.394, 12.998], [11.865, 13.233, 1.483], [4.849, 2.529, 7.51], [11.707, 3.709, 5.597], [10.141, 7.935, 8.702], [10.814, 1.924, 14.547], [6.538, 2.462, 10.519], [8.529, 2.079, 7.967], [2.854, 1.088, 3.326], [8.509, 9.173, 4.935], [7.774, 5.481, 14.14], [11.924, 4.435, 13.25], [2.907, 8.368, 13.627], [10.048, 1.35, 11.416], [7.221, 1.661, 1.905], [7.901, 8.399, 13.761], [12.447, 11.241, 10.664], [6.889, 2.302, 13.333], [4.103, 12.041, 13.442], [12.837, 8.377, 8.521], [13.634, 11.323, 13.362], [11.033, 4.586, 9.107], [4.973, 9.702, 0.086]]}}, "structure_relaxed_by_dft": {"cubic_cell_side_angstrom": 15.329, "positions_angstrom": {"Sn": [[13.949, 5.774, 8.802], [0.749, 2.096, 12.368], [2.988, 4.914, 11.266], [4.596, 2.874, 4.988], [9.985, 10.372, 10.966], [14.458, 0.223, 3.787], [8.823, 8.518, 2.058], [0.191, 9.384, 4.566], [4.31, 7.596, 4.502], [13.541, 14.496, 13.877], [1.704, 15.021, 9.256], [7.462, 14.844, 8.196], [12.135, 6.677, 0.256], [0.715, 5.436, 15.17]], "Te": [[6.052, 14.581, 10.728], [4.104, 2.332, 14.587], [11.054, 13.941, 11.59], [3.376, 1.881, 11.445], [8.722, 13.685, 4.38], [4.501, 14.765, 7.522], [1.567, 14.768, 5.245], [10.315, 11.866, 8.075], [13.548, 1.228, 6.463], [5.948, 7.303, 2.181], [10.21, 5.911, 4.692], [8.606, 11.641, 14.414], [0.629, 2.698, 3.144], [0.506, 2.137, 15.176], [14.587, 0.137, 11.129], [7.477, 11.394, 1.975], [11.475, 10.897, 14.998], [10.982, 15.086, 5.58], [11.865, 2.718, 2.146], [6.496, 11.046, 10.235], [0.584, 3.205, 7.251], [13.582, 4.867, 2.016], [10.862, 8.543, 13.337], [9.569, 5.354, 12.246], [5.983, 5.477, 10.904], [2.829, 4.757, 8.125], [6.934, 4.688, 4.71], [0.667, 14.693, 0.138], [4.238, 13.731, 14.789], [11.88, 9.058, 2.095], [12.449, 7.653, 4.732], [2.881, 7.929, 10.522], [6.55, 10.457, 4.5], [14.492, 5.4, 5.898], [0.576, 10.913, 7.454], [3.467, 12.413, 1.714], [15.111, 13.609, 7.362], [14.683, 7.927, 14.594], [9.968, 14.959, 0.616], [1.274, 7.127, 8.231], [2.561, 5.439, 4.06], [12.292, 2.485, 10.266], [10.61, 11.73, 3.675], [3.594, 5.76, 14.208], [10.831, 14.5, 8.775], [3.018, 10.057, 4.514], [3.277, 11.33, 8.121], [14.002, 8.094, 11.681], [5.457, 3.594, 1.487], [7.416, 8.445, 10.199], [9.48, 5.581, 1.75], [0.117, 4.721, 11.752], [7.452, 11.846, 7.75], [0.853, 9.852, 11.472], [2.619, 12.524, 10.527], [6.781, 5.48, 7.363], [12.731, 12.281, 5.349], [5.378, 7.905, 7.054], [6.042, 0.361, 4.286], [9.459, 2.164, 5.405], [1.286, 10.964, 0.748], [14.844, 11.644, 2.847], [1.193, 7.15, 2.265], [7.697, 15.026, 12.959], [12.211, 13.449, 1.261], [4.866, 2.224, 7.824], [11.996, 3.619, 5.693], [10.462, 8.319, 8.965], [11.152, 1.924, 14.775], [6.594, 2.856, 10.812], [8.596, 2.707, 8.189], [2.918, 1.137, 3.203], [8.928, 9.202, 4.987], [7.916, 5.694, 14.552], [11.965, 4.705, 13.403], [3.607, 8.468, 13.651], [10.076, 1.424, 11.736], [7.293, 1.65, 2.131], [8.115, 8.719, 14.291], [12.777, 11.662, 10.79], [6.849, 2.227, 13.791], [5.691, 11.698, 13.541], [13.247, 8.669, 8.663], [14.321, 11.747, 13.13], [10.6, 4.418, 9.1], [5.418, 9.569, 0.428]]}}, "run_times": ["melt and quench on a learned NEP in LAMMPS, and an anneal on PET-MAD-S 1.6, 6 runs (100 atoms): 621 to 657 s each on 4 vCPUs (Intel Xeon).", "r²SCAN+rVV10 relaxation in VASP, 6 runs (100 atoms): 1,259 to 2,860 s each on 16 vCPUs (AMD EPYC, Intel Xeon).", "a step, with no result, 4 runs: 121 to 174 s each on 16 vCPUs (AMD EPYC, Intel Xeon).", "r²SCAN+rVV10 elastic constants in VASP, 6 runs (100 atoms): 1,539 to 2,951 s each on 16 vCPUs (AMD EPYC, Intel Xeon).", "HSE06 levels in VASP, 4 runs (100 atoms): 274 to 331 s each on 16 vCPUs (AMD EPYC, Intel Xeon).", "r²SCAN optical spectrum in VASP, 4 runs (100 atoms): 547 to 755 s each on 16 vCPUs (AMD EPYC, Intel Xeon)."]}